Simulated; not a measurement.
{"series": "one dangling bond's passivants (at H156, a dangling bond on N, backed by two Si and one Ga) in a stack of Si₃N₄ on the polar faces of GaN, by the passivant", "what_changes": "the passivant", "about": "These values are gathered from the members' own records, and the series may have further members that aren't given here. A pair of members is compared in the methods that have both. The methods disagree on it if two put it in opposite orders, each by more than any stated margin, and it's otherwise too close to tell if one is within that margin. Signs are counted likewise. A percentage is null where the mean size is within the margin. Agreement between methods doesn't show that they're right.", "quantities": [{"quantity": "the binding energy against the free atoms or radicals, in eV, with the Fermi level at mid-gap in GaN", "methods_and_checks": ["Plane-wave PAW DFT, with waves that fade out about a cutoff of 510 eV and end at 561, the one k-point (¼, ¼, ¼) and 0.01 eV of Gaussian smearing. The meta-GGA r²SCAN and the screened hybrid HSE06 each relaxed all the atoms, at a fixed lattice. The learned potential PET-MAD proposed the forms. Each defect is in its lowest held charge, and a group such as OH is whole unless a note says otherwise. A layer's band edges are calculated apart, in the same functional on a k-mesh, and lined up by the potential at its inner atoms. They are the bulk material's, and lack a thin layer's confinement, though a monolayer's are those of the lone sheet. A crystal's have r²SCAN's shift from spin–orbit coupling, which nothing else has, and a glass's lie in the tails of its bands. Against 10 measured activation energies of H₂'s reaction with dangling bonds and of the H's loss, with zero-point terms, HSE06 was 0.35 eV off on average (16% of their size). That missed our marks, but beat predicting no change between like cases. The others' mean misses were: HISS 0.36 eV (17%), r²SCAN 0.39 eV (18%). At the Si and Ge of a channel, its barriers counted from H₂ in the gas were on average 0.33 eV too low (21%), and its energies to free an H atom 0.48 eV too high (18%). Some of the measured barriers count from H₂ dissolved in the oxide, which could move that first error by 0.1 eV (6%) either way. Those are all in Si, SiGe, SiC or SiO₂, and no other material's, passivant's or step's energy was checked. r²SCAN's anharmonic X–H stretches were on average 2.6% from 12 measured ones, some of them on free surfaces. That failed our check, as it did no better between like cases than predicting no change. Against 10 measured levels of dangling bonds at Si and SiC under SiO₂, HSE06 was 0.58 eV off on average (28% of the gap). That failed our check, as it did no better between like cases than predicting no change. On Si its +1/0 levels were on average 0.31 eV too low (28%), and its 0/−1 levels 0.13 eV too high (12%). On SiC those of a C adatom over a second-layer C, which may not be the measured centre, were 2.01 eV too high (62%). On the hollow site, which was tried afterwards, its +1/0 level was 0.43 eV too low (13%), and its 0/−1 level 0.92 eV too high (28%). Against 46 measured levels of main-group defects in bulk crystals, placed in the middle of such stacks' channels, HSE06 gave a value for 43, and was 0.13 eV off on average (7% of the gap). That missed our marks, but beat predicting no change between like cases. Against 24 measured levels of transition metals placed likewise, HSE06 was 0.18 eV off on average (13% of the gap). That passed our check. Against 9 measured levels in insulators, which are less surely assigned, HSE06 gave a value for 7, and was 0.54 eV off on average (8% of the insulator's calculated gap), mostly too low. That missed our marks, but beat predicting no change between like cases. Against 36 measured valence offsets at insulators, HSE06 was 0.73 eV off on average (36% of their size), mostly too low. That missed our marks, but beat predicting no change between like cases. HSE06's isotropic hyperfine couplings were a median of 22% from 9 measured ones. That missed our marks, but beat predicting no change between like cases. For Si₃N₄ on the polar faces of GaN, the HSE06 barrier for holes from amorphous Si₃N₄ into GaN, at its (0001) face, is 0.10 eV (23%) over the median of 4 laboratories' measurements, which span 1.6 eV. For Si₃N₄ on the polar faces of GaN, the HSE06 barrier for holes from GaN into amorphous Si₃N₄, at its (000-1) face, is 0.51 eV (11% of the latter layer's calculated gap) under the median of 2 laboratories' measurements. At the nitride's K centre (a dangling bond on Si with three N behind it), HSE06 had the neutral's spin on that Si, as measured, at 6 of 6 sites, and the measured negative U at 2 of 6 sites (with no value at 1). The mean of its two levels was 1.22 eV too low (27% of the gap). This is no independent check. "], "members": [{"member": "F", "note": "At mid-gap HSE06 has the charge −1 when bare, and −2 with the passivant. The stack was built round an H atom at this site, so a larger passivant may have less room than one that was there as the insulator grew. In HSE06 the passivant isn't only a cap, as it also bonds to other atoms: in charge 0, Ga150. Such a charge's energies aren't those of one bond. In HSE06's charge −1 the passivant has left the defect's own atoms, and bonds to Ga142 and Ga150. In HSE06's charge −2 the passivant has left the defect's own atoms, and bonds to Ga142 and Ga150. With the passivant: In HSE06's charge −1 and −2 every held start rebonded, so that the defect left the site at which it was made, or spread into the glass. A level to a charge that stayed includes that rearrangement, which needn't be undone when the carrier returns. ", "HSE06": 2.44, "HISS": 2.48, "r²SCAN": 2.96}, {"member": "H", "note": "At mid-gap HSE06 has the charge −1 when bare, and 0 with the passivant. ", "HSE06": 3.96, "HISS": 4.02, "r²SCAN": 3.81}], "agreement": {"margin": 0.05, "all methods": {"on_each_member's_sign": {"agree": 2, "disagree": 0}, "on_each_pair's_order": {"agree": 1, "disagree": 0}}, "HISS against HSE06": {"on_each_member's_sign": {"agree": 2, "disagree": 0}, "on_each_pair's_order": {"agree": 1, "disagree": 0}, "mean_difference": 0.05, "mean_absolute_difference_as_percent_of_the_mean_size": 1.6, "mean_absolute_difference_in_changes_between_members_as_percent_of_their_mean_size": 1.3}, "r²SCAN against HSE06": {"on_each_member's_sign": {"agree": 2, "disagree": 0}, "on_each_pair's_order": {"agree": 1, "disagree": 0}, "mean_difference": 0.185, "mean_absolute_difference_as_percent_of_the_mean_size": 10.5, "mean_absolute_difference_in_changes_between_members_as_percent_of_their_mean_size": 44.1}}}, {"quantity": "the energy that passivation takes up, in eV, with atoms exchanged with their elements and the Fermi level at mid-gap in GaN", "methods_and_checks": ["Plane-wave PAW DFT, with waves that fade out about a cutoff of 510 eV and end at 561, the one k-point (¼, ¼, ¼) and 0.01 eV of Gaussian smearing. The meta-GGA r²SCAN and the screened hybrid HSE06 each relaxed all the atoms, at a fixed lattice. The learned potential PET-MAD proposed the forms. Each defect is in its lowest held charge, and a group such as OH is whole unless a note says otherwise. A layer's band edges are calculated apart, in the same functional on a k-mesh, and lined up by the potential at its inner atoms. They are the bulk material's, and lack a thin layer's confinement, though a monolayer's are those of the lone sheet. A crystal's have r²SCAN's shift from spin–orbit coupling, which nothing else has, and a glass's lie in the tails of its bands. Against 10 measured activation energies of H₂'s reaction with dangling bonds and of the H's loss, with zero-point terms, HSE06 was 0.35 eV off on average (16% of their size). That missed our marks, but beat predicting no change between like cases. The others' mean misses were: HISS 0.36 eV (17%), r²SCAN 0.39 eV (18%). At the Si and Ge of a channel, its barriers counted from H₂ in the gas were on average 0.33 eV too low (21%), and its energies to free an H atom 0.48 eV too high (18%). Some of the measured barriers count from H₂ dissolved in the oxide, which could move that first error by 0.1 eV (6%) either way. Those are all in Si, SiGe, SiC or SiO₂, and no other material's, passivant's or step's energy was checked. r²SCAN's anharmonic X–H stretches were on average 2.6% from 12 measured ones, some of them on free surfaces. That failed our check, as it did no better between like cases than predicting no change. Against 10 measured levels of dangling bonds at Si and SiC under SiO₂, HSE06 was 0.58 eV off on average (28% of the gap). That failed our check, as it did no better between like cases than predicting no change. On Si its +1/0 levels were on average 0.31 eV too low (28%), and its 0/−1 levels 0.13 eV too high (12%). On SiC those of a C adatom over a second-layer C, which may not be the measured centre, were 2.01 eV too high (62%). On the hollow site, which was tried afterwards, its +1/0 level was 0.43 eV too low (13%), and its 0/−1 level 0.92 eV too high (28%). Against 46 measured levels of main-group defects in bulk crystals, placed in the middle of such stacks' channels, HSE06 gave a value for 43, and was 0.13 eV off on average (7% of the gap). That missed our marks, but beat predicting no change between like cases. Against 24 measured levels of transition metals placed likewise, HSE06 was 0.18 eV off on average (13% of the gap). That passed our check. Against 9 measured levels in insulators, which are less surely assigned, HSE06 gave a value for 7, and was 0.54 eV off on average (8% of the insulator's calculated gap), mostly too low. That missed our marks, but beat predicting no change between like cases. Against 36 measured valence offsets at insulators, HSE06 was 0.73 eV off on average (36% of their size), mostly too low. That missed our marks, but beat predicting no change between like cases. HSE06's isotropic hyperfine couplings were a median of 22% from 9 measured ones. That missed our marks, but beat predicting no change between like cases. For Si₃N₄ on the polar faces of GaN, the HSE06 barrier for holes from amorphous Si₃N₄ into GaN, at its (0001) face, is 0.10 eV (23%) over the median of 4 laboratories' measurements, which span 1.6 eV. For Si₃N₄ on the polar faces of GaN, the HSE06 barrier for holes from GaN into amorphous Si₃N₄, at its (000-1) face, is 0.51 eV (11% of the latter layer's calculated gap) under the median of 2 laboratories' measurements. At the nitride's K centre (a dangling bond on Si with three N behind it), HSE06 had the neutral's spin on that Si, as measured, at 6 of 6 sites, and the measured negative U at 2 of 6 sites (with no value at 1). The mean of its two levels was 1.22 eV too low (27% of the gap). This is no independent check. "], "members": [{"member": "F", "note": "At mid-gap HSE06 has the charge −1 when bare, and −2 with the passivant. The stack was built round an H atom at this site, so a larger passivant may have less room than one that was there as the insulator grew. In HSE06 the passivant isn't only a cap, as it also bonds to other atoms: in charge 0, Ga150. Such a charge's energies aren't those of one bond. In HSE06's charge −1 the passivant has left the defect's own atoms, and bonds to Ga142 and Ga150. In HSE06's charge −2 the passivant has left the defect's own atoms, and bonds to Ga142 and Ga150. With the passivant: In HSE06's charge −1 and −2 every held start rebonded, so that the defect left the site at which it was made, or spread into the glass. A level to a charge that stayed includes that rearrangement, which needn't be undone when the carrier returns. ", "HSE06": -1.67, "HISS": -1.83, "r²SCAN": -2.11}, {"member": "H", "note": "At mid-gap HSE06 has the charge −1 when bare, and 0 with the passivant. ", "HSE06": -1.69, "HISS": -1.75, "r²SCAN": -1.47}, {"member": "O in place of the N", "note": "At mid-gap HSE06 has the charge −1 when bare, and 0 with the passivant. ", "HSE06": -3.41, "HISS": -3.55, "r²SCAN": -3.22}, {"member": "S in place of the N", "note": "At mid-gap HSE06 has the charge −1 when bare, and 0 with the passivant. ", "HSE06": -0.7, "HISS": -0.77, "r²SCAN": -0.42}], "agreement": {"margin": 0.05, "all methods": {"on_each_member's_sign": {"agree": 4, "disagree": 0}, "on_each_pair's_order": {"agree": 5, "disagree": 0, "too_close_to_tell": 1}}, "HISS against HSE06": {"on_each_member's_sign": {"agree": 4, "disagree": 0}, "on_each_pair's_order": {"agree": 5, "disagree": 0, "too_close_to_tell": 1}, "mean_difference": -0.107, "mean_absolute_difference_as_percent_of_the_mean_size": 5.8, "mean_absolute_difference_in_changes_between_members_as_percent_of_their_mean_size": 4.5}, "r²SCAN against HSE06": {"on_each_member's_sign": {"agree": 4, "disagree": 0}, "on_each_pair's_order": {"agree": 5, "disagree": 0, "too_close_to_tell": 1}, "mean_difference": 0.0625, "mean_absolute_difference_as_percent_of_the_mean_size": 15.1, "mean_absolute_difference_in_changes_between_members_as_percent_of_their_mean_size": 26.9}}}]}